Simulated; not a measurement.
{"formula": "Cd2ZnSe3", "space_group": "Imm2", "property": "point defect", "of": {"defect": "Li on Zn's site"}, "method": {"name": "r²SCAN+rVV10 supercell at one k-point, searched from several starting structures in PBEsol, corrected for its size, and set against HSE06's band edges", "program": "VASP 6.6.1, with our DFT code for the band edges and the permittivity, and pydefect 0.10.1 for the correction", "known_error": "Twenty-four acceptors' levels were 0.26 eV from measured ones on average, and mostly too deep, and localised holes were up to 0.8 eV too deep; formation energies were 0.5 eV off for Schottky and Frenkel pairs, nearly all in halides, and a like calculation of neutral oxygen vacancies was 0.8 eV off."}, "notes": ["Charges from +3 to −1 were calculated, in a supercell of 48 atoms whose images lie 10.3 Å apart. There, at one mean-value k-point, away from Γ, VASP relaxed 14 defect structures with PBEsol, and then, with r²SCAN+rVV10, the best at each charge that the defect held. A relaxation stops, often at its first step in the second functional, once it is predicted to gain under 4 meV more in the first or 8 meV in the second, and that gain is counted. One that runs out of steps may have up to 50 meV left. The size correction (after Kumagai and Oba) uses a static permittivity of 9.7 to 9.9 by axis.", "Only the nearest neighbours are listed, so longer bonds may be left out.", "The remaining notes are on the crystal's structure and ground state.", "The gap in r²SCAN+rVV10 is typically 20 to 30% too narrow, by our tests."], "caution": "Some of these results are doubtful; see the notes after them.", "values": {"host_band_gap_eV": 1.71, "stable_charges": [0, -1], "further_charges_may_be_stable": true, "transition_levels": [{"charges": "0/-1", "above_valence_band_eV": 0.11, "below_conduction_band_eV": 1.6}], "formation_energy_with_fermi_level_at_valence_band_top_eV": {"+1": 1.39, "0": 1.01, "-1": 1.12}, "formation_energy_with_fermi_level_in_mid_gap_eV": 0.27, "growth_for_these_energies": {"favours_the_defect": "most", "chemical_potentials_from_elements_at_0_K_eV": {"Li": -2.13, "Zn": -1.66}, "in_equilibrium_with": ["the phases into which the crystal would decompose, in its place", "elemental Se", "solid ZnSe from the Materials Project", "solid Li₂Se from the Materials Project"]}, "unpaired_electrons": {"0": 1, "-1": 0}}, "structure": {"cell": {"a": 4.179, "b": 12.61, "c": 5.976}, "sites": [["Cd", "4d", 0, 0.3367, 0], ["Zn", "2a", 0, 0, 0.0014], ["Se", "2b", 0, 0.5, 0.7237], ["Se", "4d", 0, 0.1586, 0.7676]], "relaxed_in": "r²SCAN+rVV10", "starting_structure": "a calculated one from the Alexandria database"}, "ground_state": {"method": "r²SCAN+rVV10", "program": "our DFT code", "energy_above_hull_meV_per_atom": 8, "magnetic_order": "none"}, "notes_on_the_results": {"notes": ["Aligned by the mean electrostatic potential, HSE06's valence-band top lies 0.29 eV below r²SCAN+rVV10's, and its conduction-band bottom 0.25 eV above r²SCAN+rVV10's, whose gap is 1.17 eV with the supercell's settings. Unless it is said below, a deep level stays put while those edges move, so its depth changes by that edge's shift.", "At the level (0/−1) the hole is localised on a single Se (one with 2 Cd, 1 Li and 1 Zn neighbours). Its energy is taken from the orbital that it empties, in the distorted cell with that orbital filled, since r²SCAN would spread it out, and moves with the valence-band top from r²SCAN to HSE06. In our tests holes that spread this far over their neighbours came out 0.2 to 0.3 eV too deep in a cell of the usual size. So this acceptor may really be shallow. It isn't known whether the defect can turn positive, since no starting structure put a second hole into the first one's distortion.", "At a charge of −1, it has 4 Se at 2.47 to 2.51 Å, where Zn had 4 Se at 2.44 to 2.48 Å. At a charge of 0 the defect has the localised hole. 43% of its orbital is on one Se, with 17% in all on two more Se nearby. The first Se's bond to Zn, of 2.42 Å, lengthens by 0.04 Å, its bond to Li, of 2.50 Å, lengthens by 0.29 Å, and its 2 bonds to Cd, of 2.60 Å, lengthen by 0.06 Å. The Se moves 0.24 Å relative to those neighbours.", "At a charge of +1 it or the atoms near it can rearrange, but the best such structure that was found misses being stable by 0.38 eV where it comes nearest: it has 4 Se at 2.40 to 2.53 Å, where Zn had 4 Se at 2.44 to 2.48 Å, and lies 0.5 Å off the site, and 2 Se atoms have moved 0.8 Å off their sites, and two Se have formed a bond of 2.42 Å.", "These energies put the crystal 8 meV per atom above its competing phases of other formulas, which is within the functional's error, so it is taken as level with them, which narrows the chemical potentials' range or fixes them.", "These further numbers aren't settled. The distortion that traps the hole costs 0.34 eV, so that its light would peak at 1.26 eV.", "With the Fermi level less than 0.59 eV below the conduction-band bottom its energy is below zero, so it would form until it had pushed the Fermi level back."]}, "run_times": {"this_property": ["Our DFT code, r²SCAN single point, 2 runs (6 atoms): 7 s (64 k-points) and 7 s (243 k-points) on 4 vCPUs.", "Our DFT code, r²SCAN single point with band energies (6 atoms, 64 k-points, bands at 78 k-points): 6 s on 16 vCPUs (AMD EPYC).", "Our DFT code, r²SCAN single point with band energies, 2 runs (6 atoms, bands at 4 k-points): 8 s (64 k-points) and 11 s (135 k-points) on 4 vCPUs.", "Our DFT code, HSE06 single point (6 atoms, 135 k-points): 52 s on 16 vCPUs (AMD EPYC).", "Our DFT code, r²SCAN DFPT Γ-point phonons, permittivity and Born charges with their ground state (6 atoms, 144 k-points, 576-point k-mesh for the density and further k-points of its own for the field's response): 87 s on 16 vCPUs (AMD EPYC).", "pydefect, finite-size charge corrections, 21 runs: 2 to 4 s each on 4 vCPUs (AMD EPYC), summing to 55 s.", "Its runs, timed or not, include those on the perfect crystal, and any on an element, but not those behind its hull of competing phases."]}}